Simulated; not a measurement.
{"formula": "Ba2WF8", "space_group": "C2/m", "property": "electronic permittivity and Born charges", "method": {"name": "HSE06 perturbation theory, with the ions held, on the structure from r²SCAN+U (U = 3 eV on W), in its magnetic order", "program": "dft", "known_error": "In our tests of HSE06 on 15 magnetic insulators, beside four in which it gave no value or didn't finish, the electronic permittivity was typically 6% from the measured one, and no crystal's mean error was much over 10%, except in two compounds of Eu, whose values were 20 and 51% too high, but no tested crystal had a moment on a 4d or 5d metal."}, "notes": ["The indices and the reflectance, at normal incidence, hold well below the gap and above the vibrations, and the polarisability is by Clausius and Mossotti's relation. A single permittivity is a mean over directions, and the single index and the reflectance follow from the mean electronic permittivity. The principal indices are listed lowest first, and the birefringence is their spread.", "Tensors have x along a and y in the plane of a and b, and a Born tensor is that of the atom at its site's listed position, with a row for each direction of the field. An element's sites are numbered in the structure's order.", "The values leave out spin–orbit coupling.", "The remaining notes are on the crystal's structure and ground state.", "The gap in r²SCAN+U may be too narrow, but a U on Mo or W can also open a gap in a crystal that is really a metal.", "The magnetic orders were compared without spin–orbit coupling, which is strong on W, and can change which is lowest.", "r²SCAN+U can choose the wrong magnetic order, or give one to a crystal that really has none."], "caution": "Some of these results are doubtful; see the notes after them.", "values": {"electronic_permittivity": 2.18, "refractive_index": 1.48, "principal_refractive_indices": [1.448, 1.486, 1.498], "birefringence": 0.05, "reflectance_below_the_gap": 0.037, "electronic_polarisability_Å3_per_formula_unit": 13.6, "electronic_permittivity_tensor": [[2.24, 0, 0.01], [0, 2.1, 0], [0.01, 0, 2.22]], "born_charges_e": [{"site": "Ba", "mean": 2.66, "tensor": [[2.85, 0, 0.08], [0, 2.36, 0], [0.01, 0, 2.78]]}, {"site": "W", "mean": 4.16, "tensor": [[4.54, 0, -0.07], [0, 3.51, 0], [0.11, 0, 4.43]]}, {"site": "F1", "mean": -1.14, "tensor": [[-1.87, 0, 0.68], [0, -0.43, 0], [0.71, 0, -1.11]]}, {"site": "F2", "mean": -1.27, "tensor": [[-1.42, 0, 0.12], [0, -0.75, 0], [0.15, 0, -1.65]]}, {"site": "F3", "mean": -1.17, "tensor": [[-0.91, -0.35, -0.42], [-0.39, -1.47, -0.52], [-0.46, -0.47, -1.12]]}]}, "structure": {"cell": {"a": 10.778, "b": 7.962, "c": 4.973, "beta": 108.92}, "sites": [["Ba", "4i", 0.3374, 0, 0.6421], ["W", "2a", 0, 0, 0], ["F", "4i", 0.1113, 0, 0.7627], ["F", "4i", 0.4109, 0, 0.1929], ["F", "8j", 0.1244, 0.1663, 0.2519]], "relaxed_in": "r²SCAN+U (U = 3 eV on W)", "starting_structure": "a calculated one from the Alexandria database"}, "ground_state": {"method": "r²SCAN+U", "program": "dft", "energy_above_hull_meV_per_atom": 28, "magnetic_order": "ferromagnetic", "kind_of_order_is_decided_in_this_method": false}, "notes_on_the_results": {"notes": ["The structure's stability wasn't tested in HSE06. In r²SCAN+U a vibration at Γ is imaginary, at 264i cm⁻¹.", "The remaining notes are on the crystal's structure and ground state.", "The magnetic order is undecided, since the lowest states are too close to rank with confidence.", "The gap depends on the order: in r²SCAN+U and on the same k-points, another state, with opposed spins and no net moment, has a gap that is 0.11 eV wider."]}, "run_times": {"this_property": ["HSE06 single point (11 atoms, 30 k-points, spin-polarised): 1.8 min on 16 vCPUs (AMD EPYC).", "HSE06 DFPT permittivity and Born charges with their ground state (11 atoms, 30 k-points, further k-points of its own for the field's response, spin-polarised): 2.0 min on 32 vCPUs (AMD EPYC).", "Together these used 93 vCPU-minutes."]}}